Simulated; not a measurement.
{"material": "amorphous C₅₁H₃₁Si₁₈ at 1.798 g/cm³", "family": "covalent amorphous films", "design": {"base": "C", "second": "H", "second_percent": 31, "third": "Si", "third_percent": 18, "fourth": null, "fourth_percent": 0, "packing": 73}, "nominal_atomic_percent": {"C": 51.0, "H": 31.0, "Si": 18.0}, "method": "One cell of this glass, which learned potentials quenched from the melt and DFT then relaxed. One cell's values scatter about the glass's. Springs hindered gas molecules from forming while it was hot, and where there is Si they also hinder any O from bonding to C or H. The density is an input. So fast a quench leaves far more dangling bonds than a real film has, and the composition may really crystallise or unmix. VASP then calculated the cells in r²SCAN+rVV10 at one k-point, without spin. A cell counts as relaxed if no force is over 0.15 eV/Å. A learned potential proposes how the ions follow a strain or a field, and directions in which it slides are pinned. That can leave one cell's modulus a fifth too high. The moduli are Voigt's averages, an upper bound. Neighbours are counted within 0.4 Å of the sum of their covalent radii but not across four-membered rings, and their means are over the atoms other than hydrogen. The mean bond length averages each kind of bond's median, and leaves out bonds to hydrogen. The formation energy is from the elements' crystals and molecules, whose runs had their own cutoff and k-meshes, with no correction. The electrons' responses are plain r²SCAN's. The spectrum is of independent electrons on a finer mesh, with the empty bands raised by HSE06's shift. The index is at 633 nm, from ε∞ in a finite field, with that spectrum's dispersion. A defect's absorption can pull a cell's index below √ε∞.", "check_against_measurements": {"summary": "Against measurements on deposited films, at their measured densities, this method's mean error, and its root-mean-square error in a change, were: Young's modulus 15% high and 31% (9 cases, and 4 with no value); index 31% high and 76% (10 cases, and 7 with no value); dielectric constant κ 4% low and 23% (13 cases, and 1 with no value). Over amorphous materials of all sorts, they were 1% high and 2% for 50 bond lengths, and 1% high and 13% for 53 coordination numbers. The index did no better than predicting no change. No formation energy or thermal conductivity was compared.", "properties": {"Young's modulus": {"bar": "missed, with an error in a change of 31%, against a bar of 22% and 143% for predicting no change", "least_change_taken_as_resolved": "37%"}, "dielectric constant κ": {"bar": "missed, with an error in a change of 23%, against a bar of 15% and 40% for predicting no change", "least_change_taken_as_resolved": "27%"}, "mean bond length": {"bar": "missed, with an error in a change of 2.7% among films, against a bar of 2% and 22% for predicting no change", "least_change_taken_as_resolved": "4%"}, "mean coordination number": {"bar": "missed, with an error in a change of 13% (15% among films), against a bar of 10% and 69% for predicting no change", "least_change_taken_as_resolved": "17%"}}, "failed": {"refractive index": "an error in a change of 76%, against a bar of 3.5% and 18% for predicting no change"}}, "atoms_in_the_cell": {"C": 66, "H": 40, "Si": 23}, "density_g_per_cm3": 1.798, "youngs_modulus_gpa": 80.169, "mean_coordination": 3.461, "mean_bond_length_angstrom": 1.725, "formation_energy_ev_per_atom": 0.176, "pressure_gpa": 0.711, "bulk_modulus_gpa": 52.664, "shear_modulus_gpa": 32.163, "hse06_gap_between_levels_at_gamma_ev": 0.264, "failures": ["It gave no response to a field. Its gap in r²SCAN is under 0.25 eV, which is too narrow for a finite field."], "structure_from_the_learned_potential": {"cubic_cell_side_angstrom": 11.095, "positions_angstrom": {"C": [[1.704, 3.26, 9.833], [10.733, 5.816, 4.296], [9.869, 8.802, 3.905], [5.277, 3.112, 0.161], [3.979, 9.368, 4.714], [5.35, 6.544, 10.197], [4.936, 3.102, 3.2], [1.923, 5.755, 2.062], [10.483, 4.969, 5.504], [1.279, 5.673, 9.365], [1.109, 10.664, 4.658], [0.863, 9.392, 10.997], [2.378, 1.868, 7.035], [5.624, 4.414, 0.01], [11.026, 1.392, 9.842], [6.487, 6.608, 11.069], [5.802, 4.027, 7.872], [4.519, 0.791, 7.346], [7.225, 7.676, 0.396], [4.668, 7.469, 9.362], [8.466, 6.201, 1.94], [7.081, 0.445, 2.113], [4.756, 5.379, 5.393], [5.559, 2.132, 2.463], [0.959, 2.097, 6.796], [5.17, 10.857, 7.929], [8.111, 7.469, 1.525], [2.171, 1.074, 10.856], [7.767, 8.654, 8.571], [3.065, 0.697, 7.232], [5.358, 1.699, 5.179], [4.524, 9.657, 8.315], [3.966, 2.71, 10.761], [2.435, 10.473, 7.348], [3.153, 9.425, 7.896], [4.937, 2.939, 4.605], [0.707, 8.183, 6.293], [8.831, 1.887, 4.804], [6.601, 5.301, 0.709], [7.002, 1.303, 0.898], [4.81, 5.268, 10.337], [0.836, 4.241, 9.324], [1.758, 7.495, 7.062], [6.695, 8.848, 9.374], [8.02, 4.971, 1.162], [3.066, 3.627, 10.167], [2.87, 10.392, 2.084], [6.957, 9.016, 10.854], [5.277, 3.336, 6.844], [3.361, 7.119, 8.864], [7.964, 0.979, 10.896], [2.752, 5.923, 9.292], [1.764, 7.877, 3.496], [2.689, 8.028, 7.927], [1.686, 7.269, 2.084], [7.895, 10.44, 2.04], [5.955, 0.719, 4.42], [5.992, 2.209, 1.064], [4.877, 3.922, 5.598], [5.413, 1.829, 6.676], [5.269, 8.693, 8.975], [9.849, 0.81, 5.081], [6.162, 0.99, 3.067], [3.491, 1.439, 11.066], [3.534, 4.926, 9.893], [1.283, 1.925, 10.174]], "H": [[1.75, 6.41, 7.008], [0.024, 0.305, 9.911], [8.209, 4.666, 4.081], [3.384, 0.233, 2.318], [2.402, 2.367, 2.796], [3.855, 8.564, 5.437], [5.849, 5.106, 7.861], [4.071, 5.839, 6.11], [10.536, 3.9, 5.305], [2.988, 5.538, 2.207], [4.299, 10.25, 5.254], [8.866, 2.685, 5.55], [2.991, 2.763, 7.019], [6.251, 3.521, 8.713], [6.391, 10.938, 4.888], [1.666, 5.337, 1.088], [5.73, 5.862, 5.55], [0.711, 6.278, 8.665], [7.816, 1.515, 4.81], [10.606, 4.842, 0.573], [6.056, 9.441, 0.224], [0.713, 7.481, 1.641], [1.539, 8.698, 10.501], [6.082, 5.509, 1.668], [4.163, 0.758, 0.472], [7.955, 4.141, 1.877], [4.78, 9.079, 4.029], [2.508, 7.302, 4.064], [4.42, 5.628, 4.388], [9.018, 6.447, 9.699], [6.243, 10.911, 8.077], [4.557, 3.999, 2.727], [8.981, 2.356, 3.825], [3.616, 9.733, 1.625], [2.031, 4.784, 4.565], [7.617, 1.226, 9.89], [0.858, 3.173, 6.615], [2.405, 7.744, 1.413], [6.424, 1.563, 7.007], [0.964, 6.086, 10.346]], "Si": [[0.191, 7.666, 4.459], [10.265, 9.146, 10.827], [10.446, 10.598, 3.871], [10.857, 0.834, 1.927], [9.329, 7.84, 9.267], [9.802, 5.475, 7.025], [2.41, 9.658, 3.735], [1.035, 4.855, 3.448], [8.352, 9.073, 6.862], [0.591, 1.345, 5.059], [8.255, 7.999, 4.805], [1.514, 10.795, 0.856], [8.92, 5.92, 3.745], [10.197, 7.694, 7.164], [8.329, 10.283, 0.25], [9.69, 1.818, 0.126], [9.411, 4.179, 11.09], [9.785, 11.047, 6.747], [0.95, 2.537, 3.099], [10.546, 1.791, 8.055], [0.869, 10.051, 6.4], [10.139, 4.002, 8.789], [8.343, 8.864, 2.759]]}}, "structure_relaxed_by_dft": {"cubic_cell_side_angstrom": 11.095, "positions_angstrom": {"C": [[1.694, 3.256, 9.844], [10.73, 5.812, 4.308], [9.879, 8.789, 3.898], [5.276, 3.11, 0.159], [3.996, 9.359, 4.723], [5.329, 6.56, 10.236], [4.932, 3.08, 3.173], [1.924, 5.765, 2.049], [10.507, 4.98, 5.525], [1.251, 5.68, 9.378], [1.111, 10.668, 4.662], [0.862, 9.398, 11.03], [2.381, 1.872, 7.066], [5.611, 4.421, 0.038], [11.035, 1.374, 9.848], [6.478, 6.613, 0.003], [5.685, 4.055, 7.886], [4.527, 0.794, 7.344], [7.228, 7.67, 0.4], [4.681, 7.464, 9.366], [8.489, 6.192, 1.936], [7.107, 0.435, 2.095], [4.696, 5.38, 5.341], [5.59, 2.121, 2.448], [0.954, 2.098, 6.797], [5.188, 10.853, 7.912], [8.131, 7.461, 1.52], [2.183, 1.061, 10.848], [7.806, 8.698, 8.589], [3.073, 0.698, 7.224], [5.382, 1.699, 5.169], [4.55, 9.641, 8.285], [3.97, 2.712, 10.762], [2.446, 10.468, 7.345], [3.17, 9.417, 7.878], [4.94, 2.932, 4.584], [0.717, 8.158, 6.287], [8.859, 1.923, 4.809], [6.599, 5.297, 0.741], [7.005, 1.283, 0.867], [4.779, 5.285, 10.391], [0.823, 4.232, 9.323], [1.799, 7.467, 7.027], [6.706, 8.85, 9.375], [8.017, 4.955, 1.162], [3.053, 3.636, 10.192], [2.872, 10.42, 2.108], [6.937, 9.006, 10.86], [5.235, 3.351, 6.832], [3.372, 7.112, 8.857], [7.976, 0.971, 10.864], [2.733, 5.943, 9.312], [1.786, 7.877, 3.497], [2.713, 8.014, 7.903], [1.697, 7.281, 2.078], [7.956, 10.444, 2.011], [5.995, 0.723, 4.42], [6.002, 2.195, 1.045], [4.841, 3.921, 5.57], [5.412, 1.843, 6.676], [5.289, 8.687, 8.955], [9.855, 0.812, 5.085], [6.207, 0.981, 3.058], [3.507, 1.424, 11.037], [3.504, 4.951, 9.949], [1.292, 1.914, 10.167]], "H": [[1.789, 6.377, 6.976], [0.016, 0.283, 9.917], [8.173, 4.699, 4.107], [3.376, 0.271, 2.354], [2.389, 2.364, 2.75], [3.855, 8.551, 5.448], [5.657, 5.139, 7.89], [4.029, 5.849, 6.073], [10.706, 3.92, 5.361], [2.992, 5.541, 2.192], [4.36, 10.232, 5.26], [8.999, 2.768, 5.492], [2.984, 2.777, 7.081], [6.104, 3.557, 8.752], [6.438, 10.944, 4.894], [1.665, 5.349, 1.07], [5.674, 5.877, 5.45], [0.67, 6.279, 8.68], [7.829, 1.611, 4.928], [10.617, 4.799, 0.556], [6.031, 9.434, 0.225], [0.713, 7.495, 1.649], [1.539, 8.685, 10.554], [6.096, 5.505, 1.714], [4.197, 0.723, 0.398], [7.957, 4.118, 1.877], [4.778, 9.041, 4.021], [2.539, 7.301, 4.062], [4.322, 5.603, 4.34], [8.988, 6.447, 9.714], [6.265, 10.913, 8.052], [4.534, 3.971, 2.696], [8.958, 2.312, 3.784], [3.633, 9.779, 1.636], [2.01, 4.74, 4.554], [7.625, 1.217, 9.856], [0.851, 3.179, 6.635], [2.415, 7.76, 1.4], [6.428, 1.611, 7.026], [0.929, 6.056, 10.374]], "Si": [[0.207, 7.664, 4.455], [10.27, 9.112, 10.866], [10.447, 10.584, 3.884], [10.842, 0.832, 1.937], [9.352, 7.832, 9.278], [9.704, 5.468, 7.01], [2.426, 9.663, 3.754], [1.024, 4.856, 3.425], [8.388, 9.082, 6.871], [0.599, 1.352, 5.061], [8.234, 8.035, 4.802], [1.523, 10.818, 0.875], [8.908, 5.942, 3.756], [10.22, 7.673, 7.182], [8.319, 10.271, 0.215], [9.691, 1.82, 0.116], [9.392, 4.175, 11.076], [9.799, 11.046, 6.765], [0.941, 2.533, 3.093], [10.561, 1.779, 8.063], [0.869, 10.038, 6.403], [10.116, 3.988, 8.761], [8.339, 8.853, 2.762]]}}, "run_times": ["melt and quenches on learned NEPs in LAMMPS, and an anneal on PET-MAD-S 1.6, 6 runs (128 to 130 atoms): 7,028 to 9,082 s each on 4 vCPUs (AMD EPYC).", "r²SCAN+rVV10 relaxation in VASP, 5 runs (128 to 130 atoms): 439 to 4,230 s each on 16 vCPUs (AMD EPYC, Intel Xeon).", "r²SCAN response to a field in VASP, with no result, 3 runs: 76 to 613 s each on 16 vCPUs (AMD EPYC, Intel Xeon).", "r²SCAN+rVV10 elastic constants in VASP, 5 runs (128 to 130 atoms): 826 to 2,808 s each on 16 vCPUs (AMD EPYC, Intel Xeon).", "HSE06 levels in VASP, 4 runs (128 to 130 atoms): 114 to 703 s each on 16 vCPUs (AMD EPYC).", "r²SCAN optical spectrum in VASP, 4 runs (128 to 130 atoms): 326 to 784 s each on 16 vCPUs (AMD EPYC, Intel Xeon).", "r²SCAN response to a field in VASP (130 atoms): 1,872 s on 16 vCPUs (Intel Xeon).", "r²SCAN response to a field in VASP (again, by damped steps, as the Born charges had missed their sum rule) (130 atoms): 12,371 s on 16 vCPUs (AMD EPYC).", "r²SCAN+rVV10 force constants in VASP (130 atoms): 831 s on 16 vCPUs (AMD EPYC)."]}